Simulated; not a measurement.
{"formula": "LaCu3Zn2", "space_group": "P6/mmm", "property": "electric field gradients and quadrupole couplings", "method": {"name": "r²SCAN", "program": "dft", "known_error": "In our tests on 74 crystals, 83 quadrupole couplings of various elements lay typically 10% from the measured ones, and within 25% four times in five, though small ones can be far off."}, "notes": ["The gradients are for atoms at rest. Vzz is the tensor's principal value of largest size. A coupling is the size of eQVzz/h, for the isotope's tabulated quadrupole moment Q (Stone, IAEA, INDC(NDS)-0833, 2021)."], "caution": "Some of these results are doubtful; see the notes after them.", "structure": {"cell": {"a": 5.335, "c": 4.012}, "sites": [["La", "1a", 0, 0, 0], ["Cu", "3g", 0.5, 0, 0.5], ["Zn", "2c", "1/3", "2/3", 0]], "relaxed_in": "r²SCAN", "starting_structure": "a calculated one from the Alexandria database"}, "values": {"sites": {"La": {"Vzz_1e21_V_per_m2": 3.77, "asymmetry": 0.0, "isotope": "139La", "quadrupole_coupling_size_MHz": 18.8, "highest_NQR_line_MHz": 4.02}, "Cu": {"Vzz_1e21_V_per_m2": 2.08, "asymmetry": 0.4, "Vzz_axis": "at right angles to c", "isotope": "63Cu", "quadrupole_coupling_size_MHz": 11.1, "highest_NQR_line_MHz": 5.69}, "Zn": {"Vzz_1e21_V_per_m2": -4.44, "asymmetry": 0.0, "isotope": "67Zn", "quadrupole_coupling_size_MHz": 13.1, "highest_NQR_line_MHz": 3.93}}}, "ground_state": {"method": "r²SCAN", "program": "dft", "energy_above_hull_meV_per_atom": 34, "magnetic_order": "none"}, "notes_on_the_results": {"notes": ["By Löwdin's projections, Cu's d orbitals hold 9.78 electrons, and dxy + dx²−y² − (dxz + dyz)/2 − dz² is 0.00, with z along the axis of Vzz. These counts move charge from anions to cations, so they compare only between sites with like neighbours, and to about 0.03 electron. A positive imbalance makes Vzz more positive, but uneven p orbitals, which aren't counted, often outweigh it.", "At La and Zn, a coarser mesh of k-points may change the gradient by up to a quarter, or by 0.04 × 10²¹ V/m² where it is small.", "The remaining notes are on the crystal's structure and ground state.", "Another structure of this formula, one built by analogy with a form of LaCu₃Al₂, in space group Cmmm, lies 34 meV per atom below the crystal."]}, "run_times": {"this_property": ["r²SCAN single point with electric field gradients, 2 runs (6 atoms): 35 s (2,304 k-points) and 57 s (4,500 k-points) on 4 vCPUs (Intel Xeon).", "r²SCAN single point (6 atoms, 1,200 k-points): 27 s on 4 vCPUs (Intel Xeon).", "Together these used 7.9 vCPU-minutes."]}}